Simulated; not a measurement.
{"formula": "Ca5Ga2As6", "space_group": "Pbam", "property": "point defect", "of": {"defect": "Ca vacancy", "site": ["Ca", "4g", 0.175, 0.5145, 0]}, "method": {"name": "HSE06 supercell at one k-point, with the atoms held where r²SCAN left them after a search in PBEsol, and corrected for its size", "program": "VASP 6.6.1, with our DFT code for the band gap and the permittivities, and pydefect 0.10.1 for the correction"}, "notes": ["Charges from +2 to −2 were calculated, in a supercell of 78 atoms whose images lie 11.4 Å apart. There, at one mean-value k-point, away from Γ, VASP relaxed twelve defect structures with PBEsol, and then, with r²SCAN, the best at each charge that the defect held. A relaxation stops, often at its first step in the second functional, once it is predicted to gain under 4 meV more in the first or 8 meV in the second, and that gain is counted. One that runs out of steps may have up to 50 meV left. The size correction (after Kumagai and Oba) uses a static permittivity of 15.6 to 19.2 by axis, from our DFT code's perturbation theory with r²SCAN. That functional gives this crystal a direct gap of only 0.39 eV, so the permittivity is a rough one, from a coarse k-mesh that avoids the points of high symmetry. Of three sites it is on the one that is lowest at a charge of 0, by 0.06 and 0.09 eV in PBEsol. Its other charges were started only there, and on another site its levels may differ."], "caution": "Some of these results are doubtful; see the notes after them.", "structure": {"cell": {"a": 11.38, "b": 13.171, "c": 4.144}, "sites": [["Ca", "2a", 0, 0, 0], ["Ca", "4g", 0.0888, 0.2518, 0], ["Ca", "4g", 0.175, 0.5145, 0], ["Ga", "4h", 0.1723, 0.7121, 0.5], ["As", "4g", 0.1613, 0.8185, 0], ["As", "4h", 0.019, 0.407, 0.5], ["As", "4h", 0.1561, 0.0976, 0.5]], "relaxed_in": "r²SCAN", "starting_structure": "a measured one from the Crystallography Open Database"}, "values": {"host_band_gap_eV": 0.7, "stable_charges": null, "transition_levels": [{"charges": "0/-2", "above_valence_band_eV": null, "below_conduction_band_eV": null}]}, "ground_state": {"method": "r²SCAN", "program": "our DFT code", "energy_above_hull_meV_per_atom": 0, "magnetic_order": "none"}, "notes_on_the_results": {"notes": ["VASP then ran HSE06 on two of the defect's structures and on the perfect cell, with the atoms held. Those are the states that were stable in r²SCAN or might become so, and the hybrid hasn't tested any other charge. The valence-band top is the perfect cell's highest level, moved by r²SCAN's step from its k-point to the true top, and the gap of 0.7 eV is HSE06's by our DFT code.", "As the Fermi level rises through the gap, the defect's charge seems to go from 0 to −2. (0/−2) isn't settled: at a charge of −1, its hole might trap itself in so polar a crystal, and no distortion that would trap it was calculated. The charge of 0 may not be stable at all, since the state at a charge of −1 may lie lower. No positive state was found to be stable in the gap.", "Counting from the valence-band top, the study from r²SCAN's energies, in the same gap, has (0/−1) not settled; (−1/−2) not settled. Not all of that study's levels are settled.", "At a charge of 0, its 7 nearest As (at first 3.03 to 3.20 Å away) move about 0.05 Å outwards, its 2 nearest Ga (at first 3.33 Å away) move about 0.1 Å inwards, and its nearest Ca (at first 3.60 Å away) moves about 0.15 Å inwards. At a charge of −2, its 7 nearest As (at first 3.03 to 3.20 Å away) move about 0.05 Å outwards, its 2 nearest Ga (at first 3.33 Å away) move about 0.1 Å inwards, and its nearest Ca (at first 3.60 Å away) moves about 0.2 Å inwards.", "At a charge of 0 a carrier has a wide orbital, which in so small a cell gains up to 0.07 eV too much by exchange with itself, so it may be bound that much less.", "These further numbers aren't settled. By HSE06's own states, at 0 and −2, (0/−2) lies 0.13 eV above the valence-band top. The energy of so spread a hole depends on the cell. At its one k-point, the perfect crystal's highest filled level lies 0.25 eV below the valence-band top, and the hole gains up to 0.07 eV by exchange with itself.", "The study in r²SCAN has these doubts, which the hybrid hasn't tested. Two or more of the vacancy's holes can bond the anions around it in many ways, and the search began from few of those. In our tests on cations' vacancies a wider one lowered some states by over 1 eV, and changed the stable charges of 25 of 38, mostly by adding a positive one low in the gap. So at the charges that hold that many holes the energy may be too high, and a stable charge or a level may be missing or wrong.", "The remaining notes are on the crystal's structure and ground state.", "In r²SCAN, a gap as narrow as this crystal's is often half the real one, or less."], "on_the_method": {"known_error": "This sort of defect wasn't checked systematically, but donors' levels deeper than 0.1 eV were 0.3 eV from measured ones on average, and anion vacancies' 0.5 eV."}}, "run_times": {"this_property": ["Our DFT code, r²SCAN single point (26 atoms, 20 k-points): 24 s on 4 vCPUs (AMD EPYC).", "Our DFT code, HSE06 single point with band energies (26 atoms, 24 k-points, bands at 2 k-points): 5.7 min on 32 vCPUs (AMD EPYC).", "Our DFT code, r²SCAN single point with band energies (26 atoms, 32 k-points, bands at 4 k-points): 29 s on 4 vCPUs (AMD EPYC).", "Our DFT code, r²SCAN DFPT permittivity and Born charges with their ground state (26 atoms, 12 k-points): 6.8 min on 16 vCPUs (AMD EPYC).", "Our DFT code, r²SCAN DFPT Γ-point phonons with their ground state (26 atoms, 12 k-points): 34 min on 16 vCPUs (AMD EPYC).", "pydefect, finite-size charge corrections, 11 runs: 2 to 3 s each on 4 vCPUs (AMD EPYC), summing to 30 s.", "Its runs, timed or not, include those on the perfect crystal, and the semilocal search for the defect's structures."]}}